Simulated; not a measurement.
{"formula": "KAg2TaSe4", "space_group": "Ama2", "property": "spin–orbit splittings at the band edges", "method": {"name": "r²SCAN with spin–orbit coupling", "program": "dft", "known_error": "In our tests on 11 semiconductors with no atom heavier than tellurium, r²SCAN's split-off energies were typically 5% under the measured ones (in Carrier and Wei, arXiv:cond-mat/0403409), while its gaps are usually too narrow, and its spin splittings have had only one test against measurement (Sakano et al., arXiv:1205.3005)."}, "notes": ["The bands, and so the gap, were made self-consistent with spin–orbit coupling, with no atom moved.", "Coordinates of k are in the reciprocal axes of the conventional cell.", "The remaining notes are on the crystal's structure and ground state.", "r²SCAN+rVV10 puts Cu's and Ag's filled d levels too high, so such a compound's gap is typically 0.6 to 1.1 eV too narrow, and can close."], "values": {"r²SCAN_gap_without_the_coupling_eV": 1.89, "r²SCAN_gap_with_the_coupling_eV": 1.87, "valence_top_at": "near k = (0.02, 0.5, 0.5)", "conduction_bottom_at": "near k = (0.04, 0.04, 0.46)", "valence_spin_splitting_meV": 5, "valence_spin_splitting_coefficient_α_eV_Å": 0.15, "conduction_spin_splitting_meV": 17}, "structure": {"cell": {"a": 7.849, "b": 19.693, "c": 6.033}, "sites": [["K", "4b", 0.25, 0.1855, 0], ["Ag", "4a", 0, 0, 0.2824], ["Ag", "4b", 0.25, 0.3803, 0.2242], ["Ta", "4b", 0.25, 0.3839, 0.7231], ["Se", "4b", 0.25, 0.2808, 0.51], ["Se", "4b", 0.25, 0.4861, 0.4876], ["Se", "8c", -0.008, 0.3785, 0.949]], "relaxed_in": "r²SCAN+rVV10", "starting_structure": "a calculated one from the Materials Project"}, "ground_state": {"method": "r²SCAN+rVV10", "program": "dft", "energy_above_hull_meV_per_atom": 18, "magnetic_order": "none"}, "notes_on_the_results": {"notes": ["Without the coupling, neither edge is a threefold level that lies clear of the other bands, so no split-off energy is given.", "Spins at the valence edge: the band's two branches lie 5.0 meV apart. The edge lies 0.017 Å⁻¹ from the zone-boundary point k = (0, 0.5, 0.5), where time reversal makes them meet, and under 1 meV higher than the band there. Near that point they part by 2αk, with a linear coefficient α of 0.15 eV Å along [1 0 0], 0.05 roughly along [0 0 1], and next to nothing at right angles to both. The spins mix Rashba's pattern with Dresselhaus's. Their component along any one axis makes up at most 90% of their squared length, with each direction of k weighted by its splitting squared. The points that are equivalent to it, or nearly, have other axes, and over them all the share is 58%. Rashba's pattern makes up 77% of the spins' squared length, with the same weights.", "Spins at the conduction edge: the band's two branches lie 17 meV apart. The edge lies 0.156 Å⁻¹ from the zone-boundary point k = (0, 0.5, 0.5), where time reversal makes them meet, and 14 meV lower than the band there. Near that point they part by 2αk, with α of 0.25 eV Å along [1 0 0], 0.17 roughly along [0 0 1], and next to nothing at right angles to both. But the edge lies in a direction in which they part far less, so it has been moved by something else, and no linear coefficient describes it."]}, "run_times": {"this_property": ["r²SCAN single point, 2 runs (16 atoms): 23 s (24 k-points) and 43 s (96 k-points) on 4 vCPUs (AMD EPYC).", "r²SCAN single point with band energies, 2 runs (16 atoms, 24 k-points): 19 s (bands at 27 k-points) and 22 s (bands at 50 k-points) on 16 vCPUs (AMD EPYC).", "r²SCAN+SOC single point with band energies (16 atoms, 24 k-points, with a search for the band edges over many further k-points): 2.0 min on 16 vCPUs (AMD EPYC).", "Together these used 48 vCPU-minutes."]}}